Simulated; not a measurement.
{"formula": "MgTi2Co2", "space_group": "P4/mbm", "property": "Bader charges", "method": {"name": "r²SCAN, with Bader's analysis of the density", "program": "our DFT code", "known_error": "In our tests on over 100 crystals, our DFT code's and VASP's mean charges of an element differed by 0.01 e in the median, and by about 0.3 e at most, in perchlorates, where our DFT code's match a calculation with all the electrons."}, "notes": ["A Bader charge is not an oxidation state: in a salt it's usually smaller, and in an alloy it also counts how the atoms share the space.", "Our own script averages the atoms' charges, and gives any maximum of the density on a bond between two like atoms of a non-metal or metalloid to those atoms.", "Electrons between the atoms, as in an electride, count as an atom's unless the density has a maximum there.", "The remaining notes are on the crystal's structure and ground state.", "r²SCAN puts the magnetic metals Cr, Fe and Co too low in energy beside many of their compounds, so one that has been made can seem unstable, most of all where that element is among its competing phases."], "caution": "The crystal's structure or ground state is in some doubt; see the notes after the results.", "structure": {"cell": {"a": 7.088, "c": 2.86}, "sites": [["Mg", "2a", 0, 0, 0], ["Ti", "4h", 0.1531, 0.6531, 0.5], ["Co", "4g", 0.3622, 0.8622, 0]], "relaxed_in": "r²SCAN", "starting_structure": "a calculated one from the Alexandria database"}, "values": {"mean_charges_e": {"Mg": 1.48, "Ti": 1.18, "Co": -1.92}, "mean_basin_volumes_Å3": {"Mg": 6.4, "Ti": 11.1, "Co": 21.7}}, "ground_state": {"method": "r²SCAN", "program": "our DFT code", "energy_above_hull_meV_per_atom": 184, "magnetic_order": "antiferromagnetic"}, "notes_on_the_results": {"notes": ["The remaining notes are on the crystal's structure and ground state.", "DFT often gives a metal weak moments that the real one lacks, so this one's may not be real."]}, "run_times": {"this_property": ["Our DFT code, r²SCAN single point with Bader charges (20 atoms, 320 k-points, spin-polarised): 91 s on 16 vCPUs (AMD EPYC)."]}}